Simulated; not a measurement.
{"formula": "Sr2PdAl2", "space_group": "C2/c", "property": "Bader charges", "method": {"name": "r²SCAN, with Bader's analysis of the density", "program": "our DFT code", "known_error": "In our tests on over 100 crystals, our DFT code's and VASP's mean charges of an element differed by 0.01 e in the median, and by about 0.3 e at most, in perchlorates, where our DFT code's match a calculation with all the electrons."}, "notes": ["A Bader charge is not an oxidation state: in a salt it's usually smaller, and in an alloy it also counts how the atoms share the space.", "Our own script averages the atoms' charges, and gives any maximum of the density on a bond between two like atoms of a non-metal or metalloid to those atoms.", "Electrons between the atoms, as in an electride, count as an atom's unless the density has a maximum there."], "structure": {"cell": {"a": 9.795, "b": 7.441, "c": 7.599, "beta": 101.52}, "sites": [["Sr", "8f", 0.1952, 0.0477, 0.2943], ["Pd", "4e", 0, 0.3913, 0.25], ["Al", "8f", 0.0299, 0.3207, 0.936]], "relaxed_in": "r²SCAN", "starting_structure": "a calculated one from the Alexandria database"}, "values": {"mean_charges_e": {"Sr": 1.28, "Pd": -2.66, "Al": 0.06}, "mean_basin_volumes_Å3": {"Sr": 22.3, "Pd": 37.0, "Al": 27.0}}, "ground_state": {"method": "r²SCAN", "program": "our DFT code", "energy_above_hull_meV_per_atom": 37, "magnetic_order": "none"}, "run_times": {"this_property": ["Our DFT code, r²SCAN single point with Bader charges (10 atoms, 320 k-points): 13 s on 16 vCPUs (AMD EPYC)."]}}